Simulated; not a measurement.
{"formula": "RhBi4Te", "space_group": "C2/c", "property": "Bader charges", "method": {"name": "r²SCAN+rVV10, with Bader's analysis of the density", "program": "our DFT code", "known_error": "In our tests on over 100 crystals, our DFT code's and VASP's mean charges of an element differed by 0.01 e in the median, and by about 0.3 e at most, in perchlorates, where our DFT code's match a calculation with all the electrons."}, "notes": ["Sites are numbered by element in the order of the structure's list, and are given only where an element's atoms differ by 0.05 e or more.", "A Bader charge is not an oxidation state: in a salt it's usually smaller, and in an alloy it also counts how the atoms share the space.", "Our own script averages the atoms' charges, and gives any maximum of the density on a bond between two like atoms of a non-metal or metalloid to those atoms.", "Electrons between the atoms, as in an electride, count as an atom's unless the density has a maximum there.", "The values leave out spin–orbit coupling."], "structure": {"cell": {"a": 9.026, "b": 13.395, "c": 6.19, "beta": 111.3}, "sites": [["Rh", "4e", 0, 0.0157, 0.25], ["Bi", "8f", 0.1005, 0.1702, 0.5817], ["Bi", "8f", 0.2462, 0.431, 0.8797], ["Te", "4e", 0, 0.3836, 0.25]], "relaxed_in": "r²SCAN+rVV10", "starting_structure": "a calculated one from the Alexandria database"}, "values": {"mean_charges_e": {"Rh": -0.66, "Bi": 0.31, "Te": -0.57}, "charges_of_unlike_sites_e": {"Bi1": 0.26, "Bi2": 0.36}, "mean_basin_volumes_Å3": {"Rh": 18.3, "Bi": 29.9, "Te": 36.4}}, "ground_state": {"method": "r²SCAN+rVV10", "program": "our DFT code", "energy_above_hull_meV_per_atom": 119, "magnetic_order": "none"}, "run_times": {"this_property": ["Our DFT code, r²SCAN+rVV10 single point with Bader charges (12 atoms, 288 k-points): 17 s on 16 vCPUs (AMD EPYC)."]}}